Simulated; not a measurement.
{"formula": "AgAlSiTe4", "space_group": "I-4", "property": "refractive index and optical absorption", "method": {"name": "r²SCAN+rVV10 by independent particles, moved to HSE06's gap, without excitons, local fields, phonons or spin–orbit coupling", "program": "dft", "known_error": "In our tests on 54 crystals with direct gaps over 1.2 eV, it missed the refractive index measured below the gap by 3% on average, while Abbe numbers were about a quarter too high, and absorption near the edge was often only half the measured."}, "notes": ["If p, d or f levels of Te form a band edge, spin–orbit coupling mixes them, which can brighten a weak or forbidden transition, though not one that parity forbids.", "The onsets share the error of HSE06's gap. In our tests on 80 compounds of Cu or Ag, HSE06 missed the measured gap by 0.35 eV on average, and was usually too narrow.", "Coordinates of k are in the reciprocal axes of the conventional cell.", "The remaining notes are on the crystal's structure and ground state.", "r²SCAN+rVV10 puts Cu's and Ag's filled d levels too high, so such a compound's gap is typically 0.6 to 1.1 eV too narrow, and can close.", "With spin–orbit coupling a gap in r²SCAN+rVV10 is usually too narrow, so it needn't be nearer the real one than the gap without."], "caution": "Some of these results are doubtful; see the notes after them.", "structure": {"cell": {"a": 6.102, "c": 11.409}, "sites": [["Ag", "2a", 0, 0, 0], ["Al", "2c", 0, 0.5, 0.25], ["Si", "2b", 0, 0, 0.5], ["Te", "8g", 0.2169, 0.2472, 0.6352]], "relaxed_in": "r²SCAN+rVV10", "starting_structure": "a calculated one, made by putting other elements into a structure from the Materials Project or the Crystallography Open Database and relaxing it with the learned potential PET-OMat"}, "values": {"refractive_index_at_long_wavelengths": 2.9, "electronic_permittivity": 8.4, "refractive_index_at_589_nm": 3.31, "refractive_index_at_589_nm_by_polarisation": {"across c": 3.3, "along c": 3.31}, "birefringence_at_long_wavelengths": 0.003, "birefringence_at_589_nm": 0.003, "abbe_number": null, "onset_of_direct_absorption_at_1_per_μm_eV": 2.5, "onset_above_band_gap_eV": 0.71, "onset_of_direct_absorption_at_10_per_μm_eV": 2.66, "direct_absorption_at_589_nm_per_μm": 0, "efficiency_of_an_ideal_solar_cell_0.5_μm_thick_by_direct_absorption_percent": 8.7}, "ground_state": {"method": "r²SCAN+rVV10", "program": "dft", "energy_above_hull_meV_per_atom": 0, "magnetic_order": "none"}, "notes_on_the_results": {"notes": ["Every transition is moved up by 0.50 eV, which makes the least direct gap 2.43 eV, as in HSE06. The band gap in HSE06 is 1.79 eV, and without phonons nothing is absorbed between the two.", "The transition across r²SCAN+rVV10's least direct gap, at a point near k = (0.14, 0, 1), is weak: its Kane energy 2|p|²/m is 0.10 eV, as a mean over polarisations (0.12 across c and 0.05 along c). The first transition at that point whose mean Kane energy is 1 eV or more lies 1.14 eV higher.", "The polarisations' onsets lie close together: their spread, from where one reaches 1 per μm to where all do, is 0.02 eV.", "Up to 9 eV, the mean ε₂, smoothed, has peaks of 13 at 4.2 eV and 13 at 5.0 eV.", "The mean index rises by 0.7099 from 656 to 486 nm, for an Abbe number of 3.3, which doesn't count, since the crystal absorbs at or near those wavelengths.", "Sunlight (AM1.5G) offers 20.0 mA/cm² above the band gap of 1.79 eV, of which a film 500 nm thick on a mirror, with no reflection at its front, absorbs 6.5 by direct transitions. With only the radiative loss of a perfect absorber with that gap, a film's efficiency would be 8.7%. With so indirect a gap a real film also absorbs with a phonon's help, as silicon does, and could be far more efficient.", "Spin–orbit coupling, which is left out, narrows the least direct gap by 0.24 eV, and may move the onsets by as much."]}, "run_times": {"this_property": ["HSE06 single point with band energies (7 atoms, 75 k-points, bands at 10 k-points): 42 s on 16 vCPUs (AMD EPYC).", "r²SCAN+rVV10 single point with independent-particle optics, 2 runs (7 atoms, 75 k-points): 24 s (1 k-point for the optics, 14 empty bands) and 1.8 min (38 empty bands) on 4 vCPUs (AMD EPYC).", "Together these used 20 vCPU-minutes."]}}